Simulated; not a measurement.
{"formula": "Sc5Mg2RuIr2", "space_group": "P4/mbm", "property": "relaxed structure and formation energy", "method": {"name": "r²SCAN", "program": "our DFT code", "known_error": "On alloys and other crystals with few anions or none in our tests, it missed measured formation enthalpies by 0.05 eV per atom and volumes by 1.5% on average. Its competing phases and elements may have used any of our builds. Put on one zero, their energies agreed within 0.13 meV per atom in nine of ten, but about one magnetic run in fifty ended in another state."}, "notes": ["A learned potential took the relaxation's first steps, and DFT finished it. No distortion of lower symmetry was looked for, except any that an order of spins or orbitals brings, so the crystal may be unstable against one.", "The values with spin–orbit coupling rest on a further run, with no atom moved. All the others leave it out. In our tests on six compounds, our DFT code and VASP differed by 0.01 eV per atom on average in the coupling's effect on the formation energy.", "The hull is built from a list of measured and predicted phases of these elements, in the same method. Most of those were relaxed by a learned potential and then loosely by DFT, which in a few left the potential's cell as it was.", "In our tests the cohesive energies of 22 transition metals missed by 0.4 eV per atom on average, and a compound carries its elements' errors in proportion.", "The states at the Fermi level are averaged over about 0.1 eV.", "A label such as Sc1 counts that element's sites, in the structure's order.", "The formation energy is relative to hcp Sc (ferromagnetic in r²SCAN, unlike the real metal; the moments lower that metal by about 40 meV per Sc atom), hcp Mg, hcp Ru and fcc Ir.", "Our list of phases has no other structure of this formula, so none was compared."], "values": {"formation_energy_eV_per_atom": -0.548, "energy_above_hull_meV_per_atom": 116, "cohesive_energy_eV_per_atom": 4.96, "band_gap_eV": 0.0, "states_at_fermi_level_per_eV_per_atom": 0.92, "unenhanced_sommerfeld_coefficient_mJ_per_K2_per_mol_of_atoms": 2.17, "density_g_per_cm3": 6.25, "volume_Å3_per_atom": 20.17, "magnetic_order": "none", "formation_energy_with_spin_orbit_eV_per_atom": -0.536, "band_gap_with_spin_orbit_eV": 0.0, "states_at_fermi_level_with_spin_orbit_per_eV_per_atom": 0.87, "dimensions_of_bonding": 3, "is_polar": false, "nearest_neighbours_Å": {"Sc–Ir": 2.66, "Sc–Ru": 2.77, "Mg–Ir": 2.89}, "neighbours": {"Sc1": "4 Ir at 2.67 Å, 6 Sc (2 at 3.25 and 4 at 3.49 Å) and 4 Mg at 3.29 Å", "Sc2": "2 Ir at 2.66 Å, 2 Ru at 2.77 Å, 5 Sc (2 at 3.16, 2 at 3.25 and 1 at 3.49 Å) and 4 Mg (2 at 3.32 and 2 at 3.43 Å)", "Mg": "3 Ir (1 at 2.89 and 2 at 3.56 Å), 2 Mg at 3.25 Å and 10 Sc (2 at 3.29, 4 at 3.32 and 4 at 3.43 Å)", "Ru": "8 Sc at 2.77 Å [cube]", "Ir": "6 Sc (4 at 2.66 and 2 at 2.67 Å), 3 Mg (1 at 2.89 and 2 at 3.56 Å) and 2 Ir at 3.25 Å"}, "shortest_distances_of_other_pairs_Å": {"Ru–Ru": 3.25}, "lowest_mixture_of_other_formulas": [{"formula": "Sc4MgIr3", "space_group": "R-3m", "share_of_atoms": 0.471, "formation_energy_eV_per_atom": -0.906, "structure_is_by_analogy": true}, {"formula": "Sc2MgRu", "space_group": "P4/mmm", "share_of_atoms": 0.235, "formation_energy_eV_per_atom": -0.425, "structure_is_from": "the Materials Project"}, {"formula": "Sc2Mg2Ru", "space_group": "I4/mmm", "share_of_atoms": 0.206, "formation_energy_eV_per_atom": -0.347, "structure_is_from": "Alexandria"}, {"formula": "Sc11Ir4", "space_group": "Fm-3m", "share_of_atoms": 0.088, "formation_energy_eV_per_atom": -0.746, "structure_is_from": "the Materials Project"}], "energy_above_that_mixture_meV_per_atom": 116}, "structure": {"cell": {"a": 11.133, "c": 3.255}, "sites": [["Sc", "2c", 0, 0.5, 0.5], ["Sc", "8j", 0.0587, 0.1922, 0.5], ["Mg", "4g", 0.1818, 0.6818, 0], ["Ru", "2a", 0, 0, 0], ["Ir", "4g", 0.3656, 0.8656, 0]], "relaxed_in": "r²SCAN", "before_relaxation": {"source": "a calculated one from the Alexandria database", "space_group": "P4/mbm", "cell": {"a": 10.926, "c": 3.412}, "sites": [["Sc", "2c", 0, 0.5, 0.5], ["Sc", "8j", 0.064, 0.1942, 0.5], ["Mg", "4g", 0.1777, 0.6777, 0], ["Ru", "2a", 0, 0, 0], ["Ir", "4g", 0.3687, 0.8687, 0]]}}, "notes_on_the_results": {"notes": ["Without a learned potential's first steps, DFT ends in a similar structure, which isn't clearly lower.", "No lower state came from starting with parallel or opposed spins."]}, "run_times": {"relaxation_and_ground_state": ["The learned potential PET-MAD, first guess at the structure, which DFT may not use (20 atoms): 21 s on 4 vCPUs (AMD EPYC).", "Our DFT code, r²SCAN single point, 4 runs (20 atoms): from 23 s (108 k-points, light settings) to 52 s (20 k-points, spin-polarised) on 4 vCPUs (Intel Xeon), summing to 2.2 min.", "Our DFT code, r²SCAN single point, 13 runs: from 11 s to 53 s (both of those: 20 atoms, 108 k-points, spin-polarised, light settings) on 16 vCPUs, summing to 5.6 min.", "Our DFT code, r²SCAN relaxation, 5 runs (20 atoms): from 16 s (40 k-points, 4 steps) to 86 s (256 k-points, 4 steps) on 16 vCPUs (Intel Xeon), summing to 3.2 min.", "Our DFT code, r²SCAN single point with band energies (20 atoms, 108 k-points, bands at 84 k-points): 23 s on 16 vCPUs (Intel Xeon).", "Our DFT code, r²SCAN single point with density of states (20 atoms, 81 k-points, 648-point k-mesh for the density of states): 21 s on 16 vCPUs (Intel Xeon).", "Our DFT code, r²SCAN+SOC single point with density of states (20 atoms, 81 k-points, 648-point k-mesh for the density of states): 1.9 min on 16 vCPUs (Intel Xeon).", "Together these used 3.2 vCPU-hours."]}}